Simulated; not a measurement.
{"film": "amorphous La₂O₃", "guest": "K", "charge": "+1", "method": "Plane-wave PAW DFT in our DFT code, at Γ, in fixed periodic cells with one added atom of the guest. Many starts were proposed by a learned potential, and r²SCAN found every structure here, with a cutoff of 330 eV, coarse grids and a held total spin. Energies are single points at those structures, with a free spin and the program's search for lower electronic states, in r²SCAN, r²SCAN+rVV10 and PBEsol at 570 eV, and in HSE06 and DD-PBE0 at 510 eV. (The cutoffs are smooth, and the program's warnings quote their upper ends, 10% higher.) Another method may prefer another site, spin or path than r²SCAN's. DD-PBE0 is PBE0 with 1/ε∞ of exact exchange, here 0.24. A full shell with a wide gap was tested for a magnetic state only in r²SCAN. There is no spin–orbit coupling, and no thermal or zero-point term. A cell's highest filled and lowest empty Kohn–Sham levels are given where they lie at the guest, shifted for its images, which can put them outside the gap.", "cells": "The film is modelled by 6 periodic cells, with no surface, which were chosen from 9 for a low energy and a wide gap. First the learned potential PET-MAD-S 1.6 quenched them from the melt at a median rate of about 400 K/ps, with springs to keep hot anions from pairing. r²SCAN, in an earlier build of our DFT code, then aged each by keeping whichever of over 100 local disturbances lowered it, and r²SCAN+rVV10 relaxed it to zero stress. This record uses 2 of them. Cell 2 is left out, as its film partly crystallised during the searches.", "check_against_measurements": "This film and charge haven't been checked. In the method's main check, which it missed, singly charged ions' barriers in SiO₂ and As₂Se₃ were about a quarter too low. Six looser comparisons were from 56% too low to 31% too high, and four disputed or doubtful measurements were missed by factors of 2 to 9.", "known_errors": "Cells' barriers scatter by a median 21% of their mean. A missed chain leaves a barrier too high, and a missed site too low. Searched twice as hard from another seed, 11 barriers under 2.8 eV moved by a mean of 7% (37% at worst). Higher ones are usually too high: 11 moved by a mean of 12% (39% at worst), mostly downwards. The RPA, at r²SCAN's structures, differed from 113 full shells' barriers by a mean of 4%, and VASP's r²SCAN from 14 barriers by 1%. In cells four times as large, 9 barriers at charge +1 moved by a mean of 1.4%, and 3 other saddles weren't found again. Real films have rarer and deeper traps, and other defects, than a few small cells do.", "film_alone": {"atoms_in_a_cell": {"La": 42, "O": 63}, "density_g_per_cm3": 6.2, "r²SCAN_permittivity_at_Γ_as_a_median_of_three_cells": {"static": 26.45, "optical": 4.24}, "gap_at_Γ_eV": {"r²SCAN": 3.77, "r²SCAN+rVV10": 3.68, "PBEsol": 3.3, "HSE06": 4.79, "DD-PBE0": 5.44}}, "definitions": "A cell's barrier is the highest top on the lowest chain of hops found that takes the guest from its lowest site to a site at least 10 Å away, and counts from the lowest site. The search, in r²SCAN, pulled the guest from the low sites in many directions, ran elastic bands between some of them, converged the saddles that mattered, and relaxed to both sides of each. The other methods were run only at the first site and r²SCAN's one or two highest tops, so they can miss their own highest. It's that atom's own barrier, with no field and no other defect. The charge is the whole cell's, and the barrier has no correction for its images. The film's strain energy is that of its atoms as they stand, with the guest taken away, over the untouched film. Its lasting change compares the last site with the first, each emptied and relaxed. Two of the film's atoms count as bonded up to 0.33 Å over their covalent radii's sum, unless both are Si, Ge, B or P and they share two or more N, O or C neighbours. A bond is listed as broken or made only if their distance also changes by over 0.5 Å, and a metal's contacts with metals, Si or Ge aren't listed.", "this_charge's_mean_energy_over_the_stablest_at_mid-gap_eV": {"r²SCAN": 0.0, "HSE06": 0.0}, "methods_spread_percent_of_r²SCAN's": 16, "methods_agree_on_the_cells'_order": true, "by_cell": {"cell 1": {"search": "4 paths that a learned potential proposed, 257 pulls and 8 bands met 135 sites and 42 converged saddles, in 18,145 force calls, of which the last 2,903 gained little or nothing.", "r²SCAN": {"lowest_site": {"film's_bonds_changed": {"broken": {"La–O": 30}, "made": {"La–O": 26}}, "neighbours_Å": "O 2.50, O 2.69, O 2.70, O 2.77, O 2.81, La 3.08, La 3.21", "guest's_Bader_charge_e": 0.79, "cell's_moment_μB": 0, "film's_strain_energy_eV": -0.88, "atoms_within_3.6_Å_of_the_guest_xyz": "O -1.36 1.41 -1.56; O 2.05 1.34 -1.12; O -0.10 -1.94 -1.87; O -0.51 -2.27 1.50; O 0.52 1.90 2.00; La 0.15 -0.42 3.04; La 2.12 -0.97 -2.21; O 2.80 -2.01 -0.20; La -1.83 -2.92 -0.44; La -1.83 2.49 1.74; La -1.48 -0.41 -3.21"}, "highest_top": {"distance_from_the_lowest_site_Å": 9.9, "film's_bonds_changed_since_then": {"broken": {"La–O": 10}, "made": {"La–O": 13}}, "neighbours_Å": "O 2.44, O 2.45, O 2.59, O 2.69, La 2.98, O 3.08, O 3.27", "guest's_Bader_charge_e": 0.79, "cell's_moment_μB": 0, "film's_strain_energy_eV": 1.79, "atoms_within_3.6_Å_of_the_guest_xyz": "O 0.44 -1.84 1.54; O 0.89 -0.87 -2.11; O -1.23 1.93 1.21; O -0.49 2.08 -1.63; La 0.85 2.84 0.31; O 1.98 1.38 1.90; La 0.86 -2.89 -0.99; La -1.11 -0.08 -3.04; O -1.54 -2.32 -1.71; O 2.33 2.01 -1.19; La 0.79 -0.22 3.34; La -2.74 0.26 2.27"}, "hops": [{"top_eV": 0.29, "top_is": "the highest point of a pull or a band, as no saddle converged", "neighbours_at_the_top_Å": "O 2.43, O 2.62, O 2.68, La 3.02, La 3.17, O 3.23, O 3.27, O 3.28, La 3.32", "next_site_eV": 0.07, "neighbours_there_Å": "O 2.50, O 2.54, O 2.67, O 2.70, O 2.86, La 3.06", "guest_moves_Å": 0.1, "film's_largest_move_Å": 0.7, "lesser_sites_passed": 1}, {"top_eV": 1.66, "neighbours_at_the_top_Å": "O 2.31, O 2.47, La 2.86, O 2.86, O 2.92, O 3.01, O 3.20, La 3.37", "next_site_eV": 1.31, "neighbours_there_Å": "O 2.50, O 2.58, O 2.59, O 2.62, O 2.72, La 3.05, La 3.06, O 3.15", "guest_moves_Å": 4.0, "film's_largest_move_Å": 1.5, "lesser_sites_passed": 1}, {"top_eV": 1.96, "neighbours_at_the_top_Å": "O 2.54, O 2.60, O 2.66, O 2.67, O 2.73, O 2.87, O 2.93, La 3.07, La 3.11, La 3.14, La 3.23", "next_site_eV": 1.77, "neighbours_there_Å": "O 2.60, O 2.65, O 2.68, O 2.68, O 2.77, O 2.83, La 3.05, O 3.09, La 3.10, La 3.16, La 3.17, La 3.18", "guest_moves_Å": 1.1, "film's_largest_move_Å": 1.4, "lesser_sites_passed": 1}, {"top_eV": 2.46, "neighbours_at_the_top_Å": "O 2.51, O 2.53, O 2.60, O 2.62, O 2.71, La 3.01, La 3.05, La 3.06, La 3.08", "next_site_eV": 1.28, "neighbours_there_Å": "O 2.52, O 2.53, O 2.56, O 2.64, O 2.77, O 2.98, La 3.03, O 3.10, La 3.10, La 3.12", "guest_moves_Å": 4.8, "film's_largest_move_Å": 1.9, "lesser_sites_passed": 3}, {"neighbours_at_the_top_Å": "O 2.44, O 2.45, O 2.59, O 2.69, La 2.98, O 3.08, O 3.27", "next_site_eV": 2.28, "guest_moves_Å": 3.5, "film's_largest_move_Å": 1.9, "lesser_sites_passed": 3}], "film's_bonds_changed_at_the_end": {"broken": {"La–O": 10}, "made": {"La–O": 13}}, "lasting_change_in_the_film_eV": 0.74}}, "cell 3": {"search": "265 pulls and 23 bands met 62 sites and 14 converged saddles, in 11,769 force calls, of which the last 3,685 gained little or nothing.", "r²SCAN": {"lowest_site": {"film's_bonds_changed": "none", "neighbours_Å": "O 2.45, O 2.65, O 2.68, O 2.81, O 3.14, La 3.23, La 3.25", "guest's_Bader_charge_e": 0.8, "cell's_moment_μB": 0, "film's_strain_energy_eV": 0.7, "atoms_within_3.6_Å_of_the_guest_xyz": "O 0.67 -1.60 1.73; O -1.64 2.07 -0.19; O 1.81 1.92 0.49; O -1.76 -1.64 -1.45; O 1.72 -0.89 -2.48; La -2.37 0.66 -2.10; La 2.84 0.83 -1.34; O -0.92 1.77 2.84; O -2.64 -0.76 2.23; La 0.04 3.32 1.29"}, "highest_top": {"distance_from_the_lowest_site_Å": 5.5, "film's_bonds_changed_since_then": {"broken": {"La–O": 12}, "made": {"La–O": 16}}, "neighbours_Å": "O 2.40, O 2.54, O 2.58, O 2.62, La 2.94, O 3.11, La 3.11", "guest's_Bader_charge_e": 0.79, "cell's_moment_μB": 0, "film's_strain_energy_eV": 1.98, "atoms_within_3.6_Å_of_the_guest_xyz": "O 0.64 2.13 0.91; O -0.01 -1.90 -1.68; O 1.84 -1.33 1.21; O -2.51 0.67 0.31; La -2.38 -1.04 -1.37; O 2.80 0.61 -1.20; La 2.28 -1.79 -1.13; La 2.39 0.80 2.07; La -1.31 2.32 2.07"}, "hops": [{"top_eV": 1.2, "neighbours_at_the_top_Å": "O 2.42, O 2.56, O 2.56, O 2.61, La 2.93, La 3.06, O 3.23, La 3.25", "next_site_eV": 0.72, "neighbours_there_Å": "O 2.72, O 2.82, O 2.87, O 2.93, O 2.95, O 3.08, La 3.12, O 3.22, La 3.31", "guest_moves_Å": 3.5, "film's_largest_move_Å": 1.8, "lesser_sites_passed": 3}, {"top_eV": 1.92, "neighbours_at_the_top_Å": "O 2.40, O 2.54, O 2.58, O 2.62, La 2.94, O 3.11, La 3.11", "next_site_eV": 1.5, "neighbours_there_Å": "O 2.45, O 2.63, O 2.68, O 2.70, O 2.75, O 2.97, La 2.99, La 3.10", "guest_moves_Å": 3.4, "film's_largest_move_Å": 0.8}, {"top_eV": 1.82, "neighbours_at_the_top_Å": "O 2.40, O 2.52, O 2.62, O 2.78, La 3.05, La 3.16, La 3.24", "next_site_eV": 1.47, "neighbours_there_Å": "O 2.57, O 2.68, O 2.69, O 2.75, O 2.95, La 3.21, O 3.22, La 3.23, La 3.27, La 3.48", "guest_moves_Å": 3.9, "film's_largest_move_Å": 1.3, "lesser_sites_passed": 3}], "film's_bonds_changed_at_the_end": {"broken": {"La–O": 10}, "made": {"La–O": 15}}, "lasting_change_in_the_film_eV": 0.58}}}, "doubts": ["Some of these results are doubtful; see the notes after them."], "notes_on_the_results": {"doubts": ["In cell 1 the guest leaves the film damaged, so a lower way probably exists, which may be a collective one.", "In cell 3 the guest leaves the film damaged, so a lower way probably exists, which may be a collective one."]}, "run_times": ["further relaxations at one charge, in r²SCAN at the searches' cutoff, in our DFT code, 2 runs (106 atoms): 2,285 to 2,783 s each on 8 vCPUs (AMD EPYC).", "a stretch of the search for hops, in r²SCAN at the searches' cutoff, in our DFT code, 6 runs (106 atoms): 4,235 to 9,282 s each on 8 vCPUs (AMD EPYC).", "searches for saddles and their ends with a learned potential, and not DFT, 2 runs (106 atoms): 579 to 727 s each on one shared H100.", "saddles from proposed paths, in r²SCAN at the searches' cutoff, in our DFT code (106 atoms): 8,139 s on 8 vCPUs (AMD EPYC).", "a stretch of the search for hops, in r²SCAN at the searches' cutoff, in our DFT code, 4 runs (106 atoms): 6,450 to 8,593 s each on 16 vCPUs (AMD EPYC, Intel Xeon, Intel Xeon 6975P-C).", "single points in r²SCAN, with the search for lower states, in our DFT code, 7 runs (105 to 106 atoms): 162 to 812 s each on 8 vCPUs (AMD EPYC, AMD EPYC 9755, Intel Xeon, Intel Xeon 6975P-C).", "single points in r²SCAN, then r²SCAN+rVV10, then PBEsol, with the search for lower states, in our DFT code, 6 runs (106 atoms): 86 to 468 s each on 8 vCPUs (AMD EPYC, AMD EPYC 9755, Intel Xeon).", "single points in HSE06, then DD-PBE0, with the search for lower states, in our DFT code, 5 runs (106 atoms): 16 to 20 s each on one H100.", "relaxations of the film with the guest taken out, in r²SCAN at the searches' cutoff, in our DFT code, 2 runs (105 atoms): 460 to 1,999 s each on 4 vCPUs (AMD EPYC, Intel Xeon).", "single point with r²SCAN, then the RPA, in our DFT code, 3 runs (106 atoms): 65 to 70 s each on one H100.", "bands that could complete a lower chain, in r²SCAN at the searches' cutoff, in our DFT code (106 atoms): 35 s on one H100.", "a stretch of the search for hops, in r²SCAN at the searches' cutoff, in our DFT code (106 atoms): 779 s on one H100.", "single points in HSE06, then DD-PBE0, with the search for lower states, in our DFT code (106 atoms): 15 s on one H200."]}